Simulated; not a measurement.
{"formula": "SrSi7P10", "space_group": "P1", "property": "spontaneous polarisation and its reversal", "method": {"name": "r²SCAN, with a search for a non-polar structure from which the Berry phase could be followed, at 0 K", "program": "The DFT code, with our own scripts for that search", "known_error": "The error of these figures isn't known, since our tests against measurement counted no such run."}, "notes": ["Of five far references that were found, DFT was given only the two that a learned potential, PET-OMat, chose after relaxing each itself. No value here is the potential's.", "The search can miss a real ferroelectric, as in our tests it did NaNO₂, which reverses by turning its groups."], "caution": "Some of these results are doubtful; see the notes after them.", "structure": {"cell": {"a": 6.185, "b": 8.095, "c": 8.193, "alpha": 106.77, "beta": 99.14, "gamma": 105.19}, "sites": [["Sr", "1a", -0.0001, 0.0031, 0.0009], ["Si", "1a", 0.0431, 0.8233, 0.4481], ["Si", "1a", 0.2342, 0.5837, 0.0865], ["Si", "1a", 0.4197, 0.2963, 0.7406], ["Si", "1a", 0.4875, 0.6384, 0.5226], ["Si", "1a", 0.5702, 0.0096, 0.363], ["Si", "1a", 0.6662, 0.3803, 0.1713], ["Si", "1a", 0.9501, 0.4617, 0.6196], ["P", "1a", 0.1027, 0.3513, 0.8182], ["P", "1a", 0.2136, 0.7252, 0.6468], ["P", "1a", 0.28, 0.092, 0.4569], ["P", "1a", 0.3508, 0.4269, 0.2509], ["P", "1a", 0.443, 0.8462, 0.081], ["P", "1a", 0.5452, 0.1608, 0.9139], ["P", "1a", 0.6722, 0.5546, 0.7285], ["P", "1a", 0.7579, 0.9046, 0.5586], ["P", "1a", 0.8392, 0.2518, 0.3473], ["P", "1a", 0.9161, 0.6389, 0.1644]], "relaxed_in": "r²SCAN", "starting_structure": "a calculated one from the Open Quantum Materials Database"}, "values": {"spontaneous_polarisation_μC_per_cm2": null, "switching_barrier_upper_bound_meV_per_atom": null, "polar_well_depth_upper_bound_meV_per_atom": null, "ideal_switching_field_upper_bound_MV_per_cm": null}, "ground_state": {"method": "r²SCAN", "program": "dft", "energy_above_hull_meV_per_atom": 0, "magnetic_order": "none"}, "notes_on_the_results": {"notes": ["This run failed a check, so its figures are only in these notes, as calculated, and aren't given as values. The non-polar structure that was found is so distant that, without a firm path to it, it says little of the polar well.", "No polarisation or barrier is given. The reference is a non-polar structure halfway to the reversed crystal, but it has no gap, or one under 0.15 eV, in r²SCAN (whose gaps are usually too narrow). Each atom is taken straight to a nearby place of its kind in the reversed copy, so routes on which a group turns far, and most on which layers slide, aren't tried.", "Relaxed with its symmetry held, the reference has space group P-1, and came out 219 meV per atom above the crystal.", "With its own axes and origin, it has a = 5.962 Å, b = 8.034 Å, c = 8.862 Å, alpha = 108.19°, beta = 102.97° and gamma = 106.71°, with Sr at 1a (0, 0, 0), Si at 1h (0.5, 0.5, 0.5), Si at 2i (0.0583, 0.8256, 0.4654), Si at 2i (0.3455, 0.6321, 0.8385), Si at 2i (0.4474, 0.2877, 0.7679), P at 2i (0.1099, 0.3447, 0.8191), P at 2i (0.181, 0.6191, 0.5661), P at 2i (0.2828, 0.1267, 0.4789), P at 2i (0.3184, 0.4233, 0.2148) and P at 2i (0.4448, 0.8707, 0.084).", "The search found only far references, which take a large shear, or a shift of over 1.2 Å for some atom or 0.56 Å as a root mean square. A real crystal may well not switch by so long a route.", "The remaining notes are on the crystal's structure and ground state.", "At its size, the gap in r²SCAN is typically 20 to 40% too narrow, by our tests, and can be under half the real one."]}, "run_times": {"this_property": ["The learned potential PET-OMat, screening of polarisation-switching paths (18 atoms, 5 paths): 30 s on 4 vCPUs (Intel Xeon).", "r²SCAN relaxation, 5 runs (18 atoms): from 28 s (36 k-points, 24 steps) to 50 s (120 k-points, 11 steps) on 16 vCPUs (AMD EPYC), summing to 3.1 min.", "r²SCAN single point, 2 runs (18 atoms): 16 s (252 k-points) and 25 s (300 k-points) on 16 vCPUs (AMD EPYC).", "Together these used 63 vCPU-minutes."]}}